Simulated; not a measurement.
{"film": "amorphous In–Ga–Zn oxide (In:Ga:Zn = 4:2:3)", "defect": "one added H", "method": "Plane-wave PAW DFT in VASP 6.6.1, with the potentials In_d, Ga_d_GW, Zn, O and H, at 450 eV, in a periodic amorphous cell of about 72 metal atoms, made self-consistent at the one k-point (¼, ¼, ¼). Each run begins with a rough one in PBEsol, which in a charged cell gives a BRMIX warning, as it starts from neutral atoms. Every run is a single point at a structure that r²SCAN relaxed in our DFT code, in a cell that a learned potential had quenched. A defect's structure is a minimum from a search about one site. It needn't be the lowest there, nor its charge the stable one. The cell has one defect for about 100 O, and a uniform background cancels any charge. Its O are matched to the perfect film's by the least movement, which also names any vacant site, and a distance from the defect is from the nearest of that site and its H. r²SCAN and LAK are meta-GGAs, and HSE06 is a screened hybrid. A quadrupole coupling, as NMR sees it, is C_Q = eQV_zz/h, where V_zz is the largest principal value in size of the electric field gradient at the nucleus, with the atoms at rest and no spin. η is that tensor's asymmetry, from 0 to 1, and near 1 the sign of C_Q means little. Q is 2.85783 for ²H, −25.58 for ¹⁷O, 772 for ¹¹⁵In, 107 for ⁷¹Ga and 122 for ⁶⁷Zn, in mb (Pyykkö, Mol. Phys. 116, 1328, 2018), the last good to 8%. The cores are frozen, so their polarisation is left out. The atoms described are any H, any hydroxyl's O, the nearest metal to any H on metal and, where electrons are trapped, the nearby metal or pair of metals whose spheres gain most s electrons in r²SCAN. Beside an H, those must also match the metals that hold the electrons in our DFT code. If that leaves no O or no metal, the most changed one is added, which is that within 4 Å whose 1s level the defect moves most, up or down. In, Ga and Zn count as bonded to O within 2.65, 2.35 and 2.5 Å, and to H within 2.45, 2.2 and 2.25, and H to O within 1.3.", "film's_making": "The film is modelled by 6 cubic, periodic and stoichiometric cells of 168 atoms, with no surface and no hydrogen of their own. A learned potential cooled each from a melt, at 10 K/ps from 1,900 to 700 K, at no pressure. 2 more of this film's cells were dropped for beginning to crystallise. r²SCAN relaxed the cells to zero pressure, though a cube keeps a shear stress of about 1 GPa, and aged them: it put a vacancy (neutral, and +2) or a proton at each O, or a hydride beside each metal atom, relaxed, undid that and relaxed again, and kept any form that was over 0.04 eV lower with no O–O or metal–metal bond. A wider search can still find lower ones. A sputtered or ALD film isn't made so, and its structure may differ.", "known_errors": "Against PySCF's r²SCAN with all electrons in 11 small molecules, the gradients at In, Ga and Zn were on average 10 to 12% too small with the usual potentials, and 2 to 4% with semicore ones, which free the next s and p shells. With either they were about 4% too small at O, and 3% too large at H. In four cells of amorphous InGaZnO₄, semicore potentials raised In's by 10%, Ga's by 9% and Zn's by 4%. No value here is corrected for that. In five defects' cells with the usual potentials, a cutoff of 600 eV or four k-points moved an element's in r²SCAN by under 1% on average. No larger cell was tried, and no second code has repeated a film.", "lab_check": "Against seven measured couplings of Zn, Ga and O in crystalline oxides and hydroxides, r²SCAN's median miss was 20%, which misses our bar of 15%, LAK's 20% and HSE06's 18%. r²SCAN's were 20 to 26% too small at three Ga, 43% at the one Zn, and up to 17% too large at three O. With semicore potentials, which we tried afterwards, its median miss was 18%. We found none at In or H, or in a film.", "series": "Quadrupole couplings: added H atoms in amorphous In–Ga–Zn oxide (In:Ga:Zn = 4:2:3)", "cell": {"name": "cell 4, site 80", "atoms_with_no_defect": "In32 Ga16 Zn24 O96", "side_Å": 12.96, "film's_density_g/cm³": 6.04}, "charge": "−1", "hydrogen_is": "H on metal", "atoms_within_4_Å_of_the_defect_or_described_below,_by_their_numbers_in_this_cell,_xyz_in_Å": "H 168: 0.00 0.00 0.00; In 12: 0.68 -0.99 -1.31; Zn 68: -1.27 -0.34 1.26; O 96: -2.33 0.35 -0.34; O 139: 2.49 -0.61 -0.15; O 101: 0.09 0.19 2.59; Ga 35: -1.66 1.91 -1.13; In 30: 2.27 -0.14 1.86; O 150: -0.76 -2.30 1.78; Zn 55: 0.76 2.63 1.29; O 152: -0.62 1.59 -2.55; O 166: -0.85 2.94 0.27; O 80: 0.83 -3.06 -0.61; O 75: -0.82 -1.74 -2.62; O 149: 1.67 -0.42 -3.04; In 5: -2.72 -1.03 -2.05; Zn 64: 1.18 -3.20 1.30; O 123: 2.40 1.87 2.06; O 151: -2.46 -2.74 -0.70; O 72: -2.96 -0.21 2.29; O 113: 1.83 -1.99 2.75", "about_this_form": ["The perfect film here is a lower form of the cell, to which the search for this defect led.", "This form came from a search for H on metal, which usually isn't the lowest at this charge: in r²SCAN a hydroxyl beside a metal–metal bond is often lower."], "nuclei": [{"nucleus": "²H of atom 168", "is": "an H on metal", "neighbours_(and_how_many_O_each_metal_has)": "In at 1.78 Å (4 O), Zn at 1.82 Å (4 O); nearest O at 2.38 and 2.56 Å", "C_Q_MHz": {"r²SCAN": 0.062, "LAK": 0.064, "HSE06": 0.063}, "η": {"r²SCAN": 0.17, "LAK": 0.15, "HSE06": 0.2}}, {"nucleus": "¹⁷O of atom 96", "is": "the most changed O within 4 Å", "neighbours_(and_how_many_O_each_metal_has)": "Ga at 1.87 Å (4 O), Zn at 2.04 Å (4 O), In at 2.19 Å (6 O), In at 2.23 Å (6 O)", "from_the_defect_Å": 2.38, "in_the_perfect_film": "Ga at 1.90 Å (4 O), Zn at 1.95 Å (4 O), In at 2.19 Å (5 O), In at 2.35 Å (6 O)", "moved_from_there_Å": 1.19, "in_the_perfect_film_in_r²SCAN": {"C_Q_MHz": -2.15, "η": 0.68}, "C_Q_MHz": {"r²SCAN": -1.75, "LAK": -1.7, "HSE06": -1.8}, "η": {"r²SCAN": 0.45, "LAK": 0.45, "HSE06": 0.47}}, {"nucleus": "¹¹⁵In of atom 12", "is": "the nearest metal to an H on metal", "neighbours": "O at 2.07, 2.12, 2.18 and 2.19 Å; H at 1.78 Å; nearest metal Zn at 3.20 Å", "from_the_defect_Å": 1.78, "in_the_perfect_film": "O at 2.07, 2.12, 2.13, 2.18 and 2.19 Å; nearest metal Zn at 3.19 Å", "moved_from_there_Å": 0.17, "in_the_perfect_film_in_r²SCAN": {"C_Q_MHz": 192, "η": 0.75}, "C_Q_MHz": {"r²SCAN": -216, "LAK": -215, "HSE06": -228}, "η": {"r²SCAN": 0.96, "LAK": 0.94, "HSE06": 0.95}}], "other_atoms_within_4_Å": {"columns": "the atom (and its neighbours), its distance from the defect in Å, C_Q in MHz in the perfect film in r²SCAN, the same here in r²SCAN, LAK and HSE06, and η here in r²SCAN", "rows": ["Zn 68 (4 O and 1 H, was 4 O) 1.82 15.2 20.5 21.3 20.9 0.55", "O 139 (In2Ga) 2.57 5.53 4.91 4.44 5.22 0.76", "O 101 (In2GaZn) 2.60 2.95 2.58 2.50 2.59 0.75", "Ga 35 (4 O) 2.77 -25.9 -23.4 -23.3 -24.5 0.60", "In 30 (5 O) 2.93 -302 -306 -303 -323 0.87", "O 150 (InZn3) 3.00 -1.92 -2.16 -1.99 -2.30 0.82", "Zn 55 (4 O) 3.02 34.1 33.0 33.6 33.3 0.58", "O 152 (InGa) 3.06 4.53 4.81 4.43 5.06 0.61", "O 166 (In2GaZn) 3.08 2.30 2.33 2.14 2.46 0.20", "O 80 (In3Zn) 3.23 2.01 1.68 1.58 1.79 0.45", "O 75 (In2Zn, was In3Zn) 3.25 -1.89 2.33 2.21 2.43 0.83", "O 149 (InGaZn) 3.49 5.07 5.35 5.08 5.50 0.81", "In 5 (6 O) 3.56 -188 -165 -164 -175 0.34", "Zn 64 (5 O) 3.65 -23.2 -23.8 -24.2 -24.5 0.79", "O 123 (InGaZn) 3.67 4.08 4.26 3.97 4.40 0.27", "O 151 (In3Zn) 3.75 -2.57 -2.67 -2.53 -2.83 0.05", "O 72 (In2GaZn) 3.75 -1.46 2.39 2.28 2.42 0.51", "O 113 (In2Zn2) 3.86 -1.81 -1.67 -1.61 -1.78 0.68"]}, "run_times": ["r²SCAN ground state, with core levels and field gradients, in VASP, 2 runs (168 to 169 atoms): 623 to 671 s each on 16 vCPUs (AMD EPYC).", "LAK ground state, with core levels and field gradients, in VASP (169 atoms): 792 s on 16 vCPUs (Intel Xeon).", "HSE06 ground state, with core levels and field gradients, in VASP (169 atoms): 3,125 s on 16 vCPUs (AMD EPYC)."]}